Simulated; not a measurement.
{"formula": "La2Ir4AsP3", "space_group": "P-4m2", "property": "plasma frequency and Fermi velocity", "method": {"name": "r²SCAN", "program": "The DFT code and BoltzTraP2 26.3.1", "known_error": "In our tests on 28 metals, its plasma frequencies missed the measured ones by 13% in the median and were mostly too high, most of all in the magnets Fe and FeSn, at 1.7 and 2.6 times the measured."}, "notes": ["BoltzTraP2 interpolated the bands from 300 irreducible k-points. The sums over the Fermi surface are at 300 K, without spin–orbit coupling. The plasma frequency is Drude's, unscreened. All electrons are taken to have one mean free path λ, which isn't calculated. Correlations that make electrons heavier are left out."], "structure": {"cell": {"a": 4.223, "c": 9.75}, "sites": [["La", "2g", 0, 0.5, 0.254], ["Ir", "1a", 0, 0, 0], ["Ir", "1b", 0.5, 0.5, 0], ["Ir", "2g", 0, 0.5, 0.6187], ["As", "1c", 0.5, 0.5, 0.5], ["P", "1d", 0, 0, 0.5], ["P", "2g", 0, 0.5, 0.8628]], "relaxed_in": "r²SCAN", "starting_structure": "a calculated one from the Alexandria database"}, "values": {"plasma_frequency_eV": 3.22, "rms_fermi_velocity_1e5_m_per_s": 4.21, "resistivity_times_mean_free_path_1e-16_ohm_m2": 21.1, "lowest_plasma_frequency_eV": 2.37, "highest_plasma_frequency_eV": 3.58, "resistivity_times_mean_free_path_along_best_axis_1e-16_ohm_m2": 17.1, "resistivity_times_mean_free_path_along_worst_axis_1e-16_ohm_m2": 39.7}, "ground_state": {"method": "r²SCAN", "program": "dft", "energy_above_hull_meV_per_atom": 62, "magnetic_order": "none"}, "notes_on_the_results": {"notes": ["The plasma frequency is 3.58 eV in the ab plane and 2.37 along c, with a root mean square of 3.22. On their own k-mesh, these sums have 0.39 states per eV and atom at the Fermi level.", "The resistivity times λ is 17.1 × 10⁻¹⁶ Ω m² in the ab plane and 39.7 along c, with a harmonic mean of 21.1."]}, "run_times": {"this_property": ["r²SCAN single point with band energies (10 atoms, 256 k-points, bands at 56 k-points): 27 s on 4 vCPUs (AMD EPYC).", "r²SCAN single point with band energies, 4 runs (10 atoms, 256 k-points): from 14 s (bands at 126 k-points) to 27 s (bands at 320 k-points) on 16 vCPUs (AMD EPYC), summing to 83 s.", "BoltzTraP2, band interpolation and Boltzmann transport, 3 runs (10 atoms, 6 bands): from 5 s (300 irreducible k-points) to 6 s (126 irreducible k-points) on 4 vCPUs (AMD EPYC), summing to 17 s.", "Together these used 25 vCPU-minutes."]}}